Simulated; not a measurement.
{"material": "amorphous Si₆₅Al₁₈B₁₇ oxynitride with 64% N", "nominal_atomic_percent": {"Al": 7.55, "B": 7.14, "N": 37.14, "O": 20.89, "Si": 27.28}, "how_its_cells_were_made": "The learned potential PET-MAD-S 1.6 cooled 6 melts of about 100 atoms (starting temperature 4100 to 4300 K) at 110 to 120 K/ps, with its pressure corrected to DFT's, to 45% of their starting temperature, and then to 300 K in a few ps. VASP, in r²SCAN+rVV10 without spin, then relaxed each glass's atoms and volume at 0 K. Springs kept the hot anions from pairing. So fast a quench leaves more disorder than a real glass has, and the composition may really crystallise or unmix.", "caution": "Some of these results are doubtful; see the notes after them.", "cell": "Number 1 of 6. One cell's values scatter about the glass's.", "atoms_in_the_cell": {"Al": 8, "B": 7, "N": 37, "O": 21, "Si": 27}, "structure": {"method": "A learned potential's quench, last relaxed in r²SCAN+rVV10 by our DFT code.", "cubic_cell_side_angstrom": 10.469, "positions_angstrom": {"Al": [[9.24, 7.97, 7.3], [2.1, 2.81, 1.43], [5.49, 9.95, 5.05], [5.47, 3.72, 9.09], [5.98, 6.93, 8.39], [1.16, 7.76, 0.32], [1.57, 6.44, 8.13], [9.03, 9.94, 5.3]], "B": [[6.68, 1.76, 7.84], [5.08, 7.38, 3.69], [0.59, 1.26, 8.59], [9.55, 6.54, 1.61], [1.18, 3.51, 8.15], [3.35, 7.11, 2.35], [6.8, 8.78, 6.78]], "N": [[9.86, 7.29, 2.86], [0.38, 3.58, 0.92], [2.29, 5.77, 6.58], [6.46, 3.4, 4.56], [2.12, 9.19, 9.87], [6.42, 7.46, 3.04], [7.06, 0.55, 8.07], [7.55, 9.65, 1.29], [5.37, 9.14, 6.86], [5.22, 1.32, 5.01], [9.68, 1.69, 7.97], [3.03, 8.68, 7.34], [8.19, 5.98, 1.33], [4.54, 8.27, 4.63], [8.07, 5.55, 4.08], [1.28, 4.73, 9.05], [4.03, 3.65, 5.97], [0.7, 3.56, 6.79], [4.93, 8.23, 9.42], [8.67, 3.16, 2.86], [2.59, 6.69, 9.71], [8.82, 9.59, 3.52], [10.13, 1.07, 5.24], [6.19, 2.97, 7.52], [0.92, 1.83, 2.71], [4.08, 6.27, 3.12], [0.1, 6.36, 0.64], [6.34, 1.74, 2.18], [4.05, 3.15, 3.2], [2.87, 7.94, 1.45], [4.88, 6.41, 6.92], [0.12, 9.5, 1.22], [2.69, 1.23, 0.65], [3.94, 4.52, 8.63], [7.42, 7.8, 7.6], [0.41, 7.83, 8.14], [3.21, 4.4, 1.0]], "O": [[9.37, 7.82, 5.49], [1.0, 9.75, 3.79], [1.18, 0.16, 7.82], [4.94, 10.42, 0.71], [6.48, 5.4, 9.45], [2.39, 1.52, 4.83], [0.01, 5.61, 5.06], [7.23, 9.49, 5.59], [0.32, 0.81, 9.99], [9.24, 9.73, 7.06], [9.12, 4.87, 9.49], [1.5, 2.36, 8.72], [8.91, 1.45, 1.13], [8.84, 3.35, 5.72], [4.11, 0.41, 8.78], [1.89, 4.1, 4.41], [5.95, 4.85, 2.17], [5.05, 2.42, 10.16], [6.03, 9.91, 3.2], [7.41, 3.49, 0.34], [8.85, 9.9, 9.54]], "Si": [[10.1, 2.63, 2.07], [7.11, 5.93, 2.68], [4.29, 4.66, 2.32], [1.56, 9.12, 8.11], [9.06, 10.26, 0.61], [4.16, 1.1, 10.27], [5.55, 2.3, 3.61], [3.81, 5.07, 6.98], [9.41, 6.6, 4.41], [7.68, 2.54, 1.62], [1.48, 0.07, 0.34], [8.08, 3.84, 4.39], [2.91, 5.01, 9.87], [0.99, 0.94, 4.18], [0.08, 4.84, 10.31], [5.53, 2.82, 5.93], [3.07, 3.01, 4.67], [7.39, 8.94, 2.89], [10.3, 9.02, 2.9], [7.8, 5.04, 10.4], [3.48, 8.03, 10.26], [6.17, 0.12, 1.68], [4.21, 7.86, 6.28], [9.96, 2.34, 6.39], [4.41, 9.39, 8.23], [8.7, 0.32, 8.18], [1.21, 4.8, 5.71]]}}, "density": {"method": "The volume that VASP's r²SCAN+rVV10 gave after the learned potential's quench.", "known_error": "It was 4% from the measured density (root mean square) in 45 oxide glasses and dense films.", "g_per_cm3": 2.76}, "thermal_conductivity": {"method": "Calculated by the harmonic theory of Allen and Feldman, in r²SCAN+rVV10 without spin, by our plane-wave PAW DFT code. That relaxed the cell's atoms again at its volume, to 0.003 eV/Å, and found its force constants by perturbation theory, at 500 eV and Γ. They were interpolated to 4×4×4 wavevectors, with the long-ranged forces of the Born charges. A mode's diffusivity sums its couplings to the others by the heat flux, and we gave that sum's delta function a Gaussian's standard deviation of 1.8 meV, which is four spacings of the lower half of the modes. The modes have Bose–Einstein statistics, and the structure is frozen at every temperature. Anharmonicity, the long free paths of sound waves, any electrons' heat and a film's interfaces are left out.", "known_error": "It usually reads low, and it failed its check on films. For about 55 bulk oxide glasses at room temperature, it gave a median 0.8 of the measured value, and 0.65 to 1.1 for eight in ten. About a quarter of those were measured as diffusivities, which we multiplied by our own heat capacities. For 19 oxide and nitride films the median was 0.8 too, but that range was 0.5 to 1.6, and it predicted the changes between one laboratory's films no better than assuming none. In–Zn and In–Ga–Zn oxides read 0.45 to 0.75, and no oxide of Hf or Zr could be checked. Other temperatures are nearly unchecked, and the cold values can be much lower still, as Si₃N₄'s was at 100 K.", "cautions": ["Some of these results are doubtful; see the notes after them."], "at_300_k_w_per_m_k": 1.15, "along_x_y_and_z_at_300_k_w_per_m_k": [1.19, 1.14, 1.12], "by_temperature_w_per_m_k": {"100 K": 0.434, "150 K": 0.69, "200 K": 0.887, "250 K": 1.04, "300 K": 1.15, "400 K": 1.31, "500 K": 1.4, "600 K": 1.46}, "notes_on_the_results": {"cautions": ["In this cell, halving or doubling the Gaussian changes the value at 100 K by 11%."]}}, "dielectric_response": {"method": "Perturbation theory in r²SCAN+rVV10 by our DFT code, on a shifted 2×2×2 mesh, with the ions' part from the harmonic modes at Γ. One soft mode can dominate that part in a cell.", "known_error": "These weren't themselves checked against measurements. In 356 oxide cells both constants were a median 2% above those of a method in VASP, whose static constant erred by about 25% against measured oxides. That one was 1.6 to 1.8 times too high for five of nine films with much La or Zr, and only 0.4 to 0.6 of the four highest measured constants, those of Nb₂O₅, SrTa₂O₆, LaLuO₃ and a bismuth borate.", "electronic_dielectric_constant": 3.37, "static_dielectric_constant": 7.38, "mean_born_charges_e": {"Al": 2.84, "B": 1.99, "N": -2.23, "O": -1.92, "Si": 3.2}}, "notes_on_the_results": {"caution": ["In this cell, as last relaxed in r²SCAN+rVV10 by our DFT code, boron has only two neighbours within 2 Å at 2 of 7 sites. The learned potential's fast quench often leaves such atoms, which a real glass needn't have. In r²SCAN+rVV10, cells with them typically have a harmonic mode at 1,800 to 2,100 cm⁻¹, which cells without them lack."]}, "run_times": ["r²SCAN+rVV10 relaxation, perturbation theory with a field and Allen–Feldman sums in our DFT code (100 atoms): 343 s on 16 vCPUs (AMD EPYC)."]}